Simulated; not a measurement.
{"formula": "AuSO4", "space_group": "P-1", "property": "Mössbauer parameters", "of": {"nucleus": "197Au"}, "method": {"name": "r²SCAN+rVV10", "program": "dft", "known_error": "Those of linear gold(I) were 11 to 38% too small, and those of square-planar gold(III) up to 1.9 mm/s off, most of all where the measured one is near zero."}, "notes": ["Spin–orbit coupling is left out, which can move the gradients at and beside Au. In our tests it moved some heavy elements' by next to nothing, and Bi's in Bi₂Se₃ by over half.", "The line was fitted to shifts from −1.47 to +2.45 mm/s, so one outside that range may be further off."], "caution": "The crystal's structure or ground state is in some doubt; see the notes after the results.", "values": {"sites": {"Au1": {"isomer_shift_mm_per_s": null, "quadrupole_splitting_mm_per_s": -2.6, "Vzz_1e21_V_per_m2": -23.8, "asymmetry": 0.44, "Vzz_axis": "towards a neighbouring O"}, "Au2": {"isomer_shift_mm_per_s": null, "quadrupole_splitting_mm_per_s": 0.69, "Vzz_1e21_V_per_m2": 5.95, "asymmetry": 0.73, "Vzz_axis": "at 18° to its shortest bond (to O)"}}}, "structure": {"cell": {"a": 4.756, "b": 4.938, "c": 8.266, "alpha": 72.98, "beta": 73.05, "gamma": 68.97}, "sites": [["Au", "1a", 0, 0, 0], ["Au", "1h", 0.5, 0.5, 0.5], ["S", "2i", 0.1636, 0.4146, 0.2627], ["O", "2i", 0.1271, 0.736, 0.2266], ["O", "2i", 0.1486, 0.6412, 0.6918], ["O", "2i", 0.2821, 0.2832, 0.431], ["O", "2i", 0.3495, 0.2614, 0.1277]], "relaxed_in": "r²SCAN+rVV10", "starting_structure": "a calculated one from the Alexandria database"}, "ground_state": {"method": "r²SCAN+rVV10", "program": "dft", "energy_above_hull_meV_per_atom": 61, "magnetic_order": "none"}, "notes_on_the_results": {"notes": ["The parameters are for atoms at rest. Velocities are for the γ ray of 77.3 keV. The splitting has the sign of eQVzz, for the ground level's tabulated quadrupole moment Q of +547 mb (Stone, IAEA, INDC(NDS)-0833, 2021). A site's number counts its element's sites in the structure's order.", "At Au1 the isomer shift comes out as −2.81 mm/s.", "At Au2 the isomer shift comes out as −0.81 mm/s.", "By Löwdin's projections in the DFT code, Au1's d orbitals hold 9.63 electrons, and dxy + dx²−y² − (dxz + dyz)/2 − dz² is +0.32, with z along the axis of Vzz; Au2's d orbitals hold 9.01 electrons, and dxy + dx²−y² − (dxz + dyz)/2 − dz² is +0.34, with z along the axis of Vzz. These counts move charge from anions to cations, so they compare only between sites with like neighbours, and to about 0.03 electron. A positive imbalance makes Vzz more positive, but uneven p orbitals, which aren't counted, often outweigh it.", "The isomer shift is against a source in Pt, from the density at the nucleus by a straight line that is fitted to the measured shifts of 12 sites. It misses those by nearly a fifth of their range, so the shift isn't given as a value.", "The remaining notes are on the crystal's structure and ground state.", "The crystal lies 61 meV per atom above another structure of this formula, a measured one (COD 1510264) in space group Pbca.", "In r²SCAN+rVV10, a gap as narrow as this crystal's is often half the real one, or less."]}, "run_times": {"this_property": ["r²SCAN+rVV10 single point with electric field gradients (12 atoms, 224 k-points): 24 s on 4 vCPUs (Intel Xeon).", "r²SCAN+rVV10 single point (12 atoms, 224 k-points): 13 s on 16 vCPUs (AMD EPYC).", "Together these used 5.1 vCPU-minutes."]}}